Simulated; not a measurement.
{"formula": "Ca2Cu3AuAs4", "space_group": "P-4m2", "property": "relaxed structure and formation energy", "method": {"name": "r²SCAN", "program": "dft", "known_error": "On compounds other than oxides and halides in our tests, it missed measured formation enthalpies by 0.06 eV per atom and volumes by 1.6% on average. Its competing phases and elements may have used any of our builds. Put on one zero, their energies agreed within 0.13 meV per atom in nine of ten, but about one magnetic run in fifty ended in another state."}, "notes": ["A learned potential took the relaxation's first steps, and DFT finished it. No distortion of lower symmetry was looked for, except any that an order of spins or orbitals brings, so the crystal may be unstable against one.", "The values with spin–orbit coupling rest on a further run, with no atom moved. All the others leave it out.", "The hull is built from a list of measured and predicted phases of these elements, in the same method. Most of those were relaxed by a learned potential and then loosely by DFT, which in a few left the potential's cell as it was.", "In our tests the cohesive energies of 22 transition metals missed by 0.4 eV per atom on average, and a compound carries its elements' errors in proportion.", "The states at the Fermi level are averaged over about 0.1 eV.", "A label such as Cu1 counts that element's sites, in the structure's order.", "Our list of phases has no other structure of this formula, so none was compared."], "structure": {"cell": {"a": 4.223, "c": 10.336}, "sites": [["Ca", "2g", 0, 0.5, 0.2468], ["Cu", "1a", 0, 0, 0], ["Cu", "2g", 0, 0.5, 0.6257], ["Au", "1b", 0.5, 0.5, 0], ["As", "1c", 0.5, 0.5, 0.5], ["As", "1d", 0, 0, 0.5], ["As", "2g", 0, 0.5, 0.8531]], "relaxed_in": "r²SCAN", "before_relaxation": {"source": "a calculated one from the Alexandria database", "space_group": "P-4m2", "cell": {"a": 4.299, "c": 10.312}, "sites": [["Ca", "2g", 0, 0.5, 0.2501], ["Cu", "1a", 0, 0, 0], ["Cu", "2g", 0, 0.5, 0.6249], ["Au", "1b", 0.5, 0.5, 0], ["As", "1c", 0.5, 0.5, 0.5], ["As", "1d", 0, 0, 0.5], ["As", "2g", 0, 0.5, 0.8549]]}}, "values": {"formation_energy_eV_per_atom": -0.539, "energy_above_hull_meV_per_atom": 55, "cohesive_energy_eV_per_atom": 3.61, "band_gap_eV": 0.0, "states_at_fermi_level_per_eV_per_atom": 0.32, "unenhanced_sommerfeld_coefficient_mJ_per_K2_per_mol_of_atoms": 0.75, "density_g_per_cm3": 6.91, "volume_Å3_per_atom": 18.44, "magnetic_order": "none", "formation_energy_with_spin_orbit_eV_per_atom": -0.541, "band_gap_with_spin_orbit_eV": 0.0, "states_at_fermi_level_with_spin_orbit_per_eV_per_atom": 0.31, "dimensions_of_bonding": 3, "is_polar": false, "nearest_neighbours_Å": {"Cu–As": 2.35, "Au–As": 2.6, "Ca–As": 3.16}, "neighbours": {"Ca": "8 As (4 at 3.16 and 4 at 3.36 Å), 6 Cu (4 at 3.26 and 2 at 3.31 Å) and 2 Au at 3.31 Å", "Cu1": "4 As at 2.60 Å, 4 Au at 2.99 Å and 4 Ca at 3.31 Å [CuAs₄ tetrahedron]", "Cu2": "5 As (1 at 2.35 and 4 at 2.48 Å) [distorted CuAs₅ square pyramid]", "Au": "4 As at 2.60 Å, 4 Cu at 2.99 Å and 4 Ca at 3.31 Å [AuAs₄ tetrahedron]", "As1 and As2": "4 Cu at 2.48 Å and 4 Ca at 3.36 Å", "As3": "3 Cu (1 at 2.35 and 2 at 2.60 Å), 2 Au at 2.60 Å and 4 Ca at 3.16 Å"}, "shortest_distances_of_other_pairs_Å": {"Cu–Cu": 3.96}, "lowest_mixture_of_other_formulas": [{"formula": "Ca2Cu3As4", "space_group": "C222", "share_of_atoms": 0.692, "formation_energy_eV_per_atom": -0.649, "structure_is_from": "our own calculations"}, {"formula": "CaAuAs", "space_group": "P6_3/mmc", "share_of_atoms": 0.139, "formation_energy_eV_per_atom": -0.992, "structure_is_from": "the Materials Project"}, {"formula": "Cu3Au", "space_group": "Pm-3m", "share_of_atoms": 0.092, "formation_energy_eV_per_atom": -0.041, "structure_is_from": "the Materials Project"}, {"formula": "Au2As3", "space_group": "C2/m", "share_of_atoms": 0.077, "formation_energy_eV_per_atom": -0.048, "structure_is_by_analogy": true}], "energy_above_that_mixture_meV_per_atom": 55}, "notes_on_the_results": {"notes": ["Through its 8 As, Ca shares faces with 4 Ca and 5 Cu, edges with 4 Ca, 2 Cu and 2 Au, and corners with 4 Ca, 8 Cu and 4 Au. Through its 4 As, Cu1 shares edges with 4 Ca and 4 Au, and corners with 8 Ca and 8 Cu (Cu–As–Cu 109 to 126°). Through its 5 As, Cu2 shares faces with 5 Ca, edges with 4 Cu, and corners with 4 Ca, 6 Cu (Cu–As–Cu 117 to 126°) and 2 Au. Through its 4 As, Au shares edges with 4 Ca and 4 Cu, and corners with 8 Ca, 4 Cu and 4 Au (Au–As–Au 109°).", "The formation energy is relative to fcc Ca, fcc Cu, fcc Au and black As (not its usual form).", "No lower state came from starting with parallel spins."]}, "run_times": {"relaxation_and_ground_state": ["The learned potential PET-MAD, first guess at the structure, which DFT may not use (10 atoms): 12 s on 4 vCPUs (AMD EPYC).", "r²SCAN single point, 5 runs (10 atoms): from 14 s (64 k-points, spin-polarised) to 31 s (486 k-points) on 4 vCPUs (AMD EPYC), summing to 1.7 min.", "r²SCAN relaxation (10 atoms, 196 k-points, 5 steps): 23 s on 4 vCPUs (AMD EPYC).", "r²SCAN single point with band energies (10 atoms, 256 k-points, bands at 126 k-points): 20 s on 16 vCPUs (AMD EPYC).", "r²SCAN single point with density of states (10 atoms, 147 k-points, 1,176-point k-mesh for the density of states): 41 s on 4 vCPUs (AMD EPYC).", "r²SCAN+SOC single point with density of states (10 atoms, 147 k-points, 1,176-point k-mesh for the density of states): 47 s on 16 vCPUs (AMD EPYC).", "Together these used 30 vCPU-minutes."]}}